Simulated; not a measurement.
{"formula": "Ba2B10O17", "space_group": "P-1", "property": "the band gap in LAK, TASK, mTASK or HLE17, semilocal stand-ins for a hybrid", "method": {"name": "a meta-GGA made for gaps, starting from the crystal as relaxed in r²SCAN", "program": "VASP 6.6.1", "settings": {"functional": "TASK"}, "run_in": "TASK", "in_general": "Each meta-GGA is self-consistent on the ground state's structure and magnetic order, without spin–orbit coupling. Against measured gaps, our mean signed errors for s–p semiconductors and for insulators over 4.5 eV were: TASK +0.1 and −0.5 eV, mTASK +0.4 and +0.5, LAK −0.2 and −2.4, HLE17 −0.3 and −1.7, and r²SCAN −0.6 and −2.5. All were low for oxides with empty d shells, and TASK averaged −0.7 in oxides and fluorides. VASP gives the levels, and our own scripts find the band edges. Any check in GPAW calls Libxc through a wrapper of our own for LAK and HLE17, and makes some of its PAW files afresh."}, "structure": {"cell": {"a": 6.732, "b": 9.926, "c": 10.116, "alpha": 76.09, "beta": 82.74, "gamma": 72.88}, "sites": [["Ba", "2i", 0.2279, 0.4775, 0.2097], ["Ba", "2i", 0.2477, 0.0219, 0.278], ["B", "2i", 0.0142, 0.7686, 0.4742], ["B", "2i", 0.1356, 0.2497, 0.9798], ["B", "2i", 0.2164, 0.7069, 0.8839], ["B", "2i", 0.2365, 0.5045, 0.5308], ["B", "2i", 0.247, 0.1071, 0.6979], ["B", "2i", 0.2698, 0.9905, 0.9532], ["B", "2i", 0.2727, 0.7991, 0.6299], ["B", "2i", 0.3008, 0.3894, 0.7828], ["B", "2i", 0.3577, 0.2436, 0.4765], ["B", "2i", 0.5038, 0.729, 0.0108], ["O", "2i", 0.0509, 0.1337, 0.6602], ["O", "2i", 0.0706, 0.6654, 0.9774], ["O", "2i", 0.1343, 0.0976, 0.0087], ["O", "2i", 0.121, 0.6242, 0.4482], ["O", "2i", 0.1603, 0.3117, 0.8327], ["O", "2i", 0.1564, 0.7767, 0.7538], ["O", "2i", 0.1668, 0.2311, 0.4301], ["O", "2i", 0.1674, 0.8293, 0.5153], ["O", "2i", 0.2491, 0.498, 0.6675], ["O", "2i", 0.2949, 0.2629, 0.0552], ["O", "2i", 0.3216, 0.0087, 0.8155], ["O", "2i", 0.3642, 0.8659, 0.0396], ["O", "2i", 0.3462, 0.3953, 0.4693], ["O", "2i", 0.3976, 0.1577, 0.6145], ["O", "2i", 0.4157, 0.6702, 0.9194], ["O", "2i", 0.4742, 0.8022, 0.6258], ["O", "2i", 0.469, 0.374, 0.8519]], "relaxed_in": "r²SCAN", "starting_structure": "a measured one from the Crystallography Open Database"}, "values": {"band_gap_in_TASK_in_eV": 8.05, "excess_of_the_least_direct_gap_over_the_band_gap_in_TASK_in_eV": 0.03}, "notes_on_the_results": {"notes": ["Band gap in TASK, by VASP, on the structure that r²SCAN gave: 8.05 eV, indirect, from the zone-boundary point k = (0.5, 0, 0) to a point near k = (0.13, −0.18, 0.34). The least direct gap is 8.08 eV, at the zone-boundary point k = (0.5, 0, 0). Here k is in the reciprocal axes of the conventional cell.", "Band gap in r²SCAN itself, by our DFT code in the ground state: 6.47 eV, indirect, from the zone-boundary point k = (0.5, 0, 0) to Γ."]}, "run_times": {"this_calculation": ["VASP, TASK ground state and band-edge search (58 atoms, 18 k-points): 65 min on 16 vCPUs (AMD EPYC)."]}}